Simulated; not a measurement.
{"formula": "Zr3V3C", "space_group": "Fd-3m", "property": "dilute substitutional solute", "of": {"solute": "Mg"}, "method": {"name": "r²SCAN supercell, relaxed in a fixed cell and corrected for its strain", "program": "dft", "known_error": "In pure non-magnetic metals, plain r²SCAN missed 22 measured heats of solution by 0.13 eV on average and up to 0.5, 32 changes of volume by 0.6 Å³ and up to 3.8, with transition metals' the worst, and 18 bindings with a vacancy by 0.07 eV and up to 0.2, and all three heats at saturation were 0.3 to 0.7 eV too high; no compound was checked; no magnet was checked in this functional."}, "notes": ["One atom of Mg took the place of one of V or Zr or C in an antiferromagnetic supercell of 56 atoms that repeats every 8.7 Å, and the atoms were relaxed in the fixed cell. Each of five unlike sites was calculated.", "An element's sites are numbered in the order in which the structure lists them.", "The remaining notes are on the crystal's structure and ground state.", "r²SCAN can give a metal moments that are too large, or that the real one lacks, and can choose the wrong order."], "caution": "Some of these results are doubtful; see the notes after them.", "values": {"heat_of_solution_from_its_element_eV": null, "heat_of_solution_at_saturation_eV": null, "change_of_volume_Å3_per_solute_atom": null}, "structure": {"origin_choice": 2, "cell": {"a": 12.302}, "sites": [["Zr", "48f", 0.4359, 0.125, 0.125], ["V", "16c", 0, 0, 0], ["V", "32e", 0.2012, 0.2012, 0.2012], ["C", "16d", 0.5, 0.5, 0.5]], "relaxed_in": "r²SCAN", "starting_structure": "a calculated one from the Materials Project"}, "ground_state": {"method": "r²SCAN", "program": "dft", "energy_above_hull_meV_per_atom": 87, "magnetic_order": "antiferromagnetic"}, "notes_on_the_results": {"notes": ["With the Mg on V2, a check fails. It changes the moments of atoms over 5.1 Å away by up to 0.4 μB, so the supercell has left the crystal's magnetic state. So the numbers below are only as calculated, and none counts as a value.", "Its heat of solution on V2 is 0.55 eV, counted from hcp Mg (space group P6_3/mmc). By these energies the host lies above a mixture of other phases, and so can't grow in equilibrium. The conditions that those would set stand in for its growth, with a chemical potential, counted from the element at 0 K, of 0.00 eV for V. The heat would be 0.78 eV on V1, 1.70 eV on Zr, 1.82 eV on Zr and 2.37 eV on C. At saturation the heat on V2 is 0.59 eV, with chemical potentials, counted from the elements at 0 K, of −0.05 eV for Mg and 0.00 eV for V, in equilibrium with elemental V, elemental Zr and solid MgZr from OQMD. That heat depends on how stable solid MgZr really is, for which only a predicted structure was used. The higher the heat at saturation, the less dissolves. The host lies 87 meV per atom above its competing phases of other formulas, and is taken as level with them for the chemical potentials, which is a convention: setting them by the host and some of those phases could move a heat by many times that much.", "With the Mg on V2, relaxing moves the nearest atoms: 6 V by 0.07 Å outwards on average; 3 Zr by 0.09 Å outwards on average. The Mg ends 0.14 Å off the site, and as nearest neighbours has 6 V at 2.74 to 2.80 Å and 6 Zr at 3.00 to 3.21 Å. By the cell's stress and the host's bulk modulus, each atom of Mg would swell the crystal by 7.4 Å³, or 45% of a mean atom's volume. For the fixed cell's strain, 0.02 eV has been taken off its energy there. The Mg itself has next to no moment. The cell has a net moment of 1.71 μB.", "On V1 the Mg would change the volume by +9.2 Å³, and has 6 V at 2.75 Å and 6 Zr at 3.21 Å. On Zr it would change the volume by −1.5 Å³, and has 2 C at 2.32 Å. On Zr it would change the volume by −0.9 Å³, and has 2 C at 2.34 Å. On C it would change the volume by +19.9 Å³, ends 1.20 Å off the site, and has 3 Zr at 2.58 Å.", "No site between the atoms was calculated. Each cell was relaxed again after the Mg had been pushed 0.3 Å off its place, so that no symmetry could hold it. That lowered the cell's energy by 0.29 eV for the lone Mg on C, and the results above are for that form. A lower form may still have been missed. Zero-point motion and the entropy of vibrations are left out.", "The remaining notes are on the crystal's structure and ground state.", "In its magnetic order, a distortion strains the crystal by up to 0.7% and shifts atoms by up to 0.01 Å, which is averaged out in the structure that is given."]}, "run_times": {"this_property": ["Choice of a supercell: 2 s on 16 vCPUs (Intel Xeon).", "r²SCAN single point (28 atoms, 300 k-points, spin-polarised): 3.0 min on 16 vCPUs (AMD EPYC).", "r²SCAN single point, 11 runs (spin-polarised): from 76 s (28 atoms, 300 k-points) to 13 min (56 atoms, 150 k-points) on 16 vCPUs (AMD EPYC), summing to 87 min.", "r²SCAN relaxation in a fixed cell, 16 runs (56 atoms, 3×3×3 k-mesh, spin-polarised): from 1.8 min (4 steps) to 9.2 min (9 steps) on 16 vCPUs (AMD EPYC), summing to 68 min.", "Together these used 42 vCPU-hours.", "Its runs, timed or not, include those on the perfect crystal, but not any shared ones behind its elements' energies and its competing phases."]}}